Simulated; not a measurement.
{"what": "One Ar atom of 75 eV hits bare TiN(100), along the normal, as an ion from a plasma would", "aimed_at": "a point 0.1 Å from the highest atom, which is N", "series": "Other records change one of the energy, the projectile, the angle, the aim and the surface.", "method": "Born–Oppenheimer dynamics on r²SCAN forces from plane-wave PAW DFT in VASP, at a cutoff of 400 eV, with the PAW files Ti_sv_GW, N_GW_new and Ar_GW, the Γ point, Gaussian smearing of 0.2 eV and no dipole correction. Our script moved the atoms by velocity Verlet, with a varying time step. The slab was relaxed in r²SCAN, to forces of 0.03 eV/Å, and starts at rest, with no thermal or zero-point motion. The Ar arrives as a neutral atom with 75 eV far from the surface, and stands for an ion that has been neutralised on its way in. The atoms at the slab's back are on weak springs, with friction and a mass of at least 16 daltons, so that they take up the shock as a deep solid would. Atoms over 5.3 Å to the side of the first contact have a weaker friction, which takes up what would have spread sideways, unless the projectile has touched them or they're off their sites. Spin-polarised states are tried as atoms come loose, but only for H and for those with two or more unpaired electrons when free, and not always for fast ones, which can be taken out from 1 Å beyond a bond's length. If a trial's state is lower, and the atom or group that gains the moment is loose, that gets the difference back as motion, having been pulled back by too high a state. Otherwise the difference is lost. Whatever comes clear of the slab is taken out of the cell, and its energy is corrected for the rest of its way by calculating it and the slab apart. The run ends 60 fs after the last atom had 1 eV or was on its way out, or at a limit of time or steps. It goes on for up to 510 fs after the hardest collision while a halogen, or a projectile heavier than He, is driven in and most of the energy is potential, since it may then rebound. If a bond has changed, an atom other than H is over 2 Å from its place, or the slab has gained or lost an atom, it's then relaxed with its back held, which is a sudden quench.", "surface": "The slab was cut from the bulk crystal, with 4 atomic layers. The lowest 2 are held at the bulk's places. For this impact it was repeated sideways, to 2.5 times the area and thickened by 2.1 Å of its crystal. The cell is Ti₁₀₀N₁₀₀, over 178 Å², and 8.5 Å thick. Here only 40 atoms count as its back, and the rest are free.", "known_errors": "This is one trajectory, and no yield or mean. The first collision changes smoothly with the aim and the energy, but what leaves and what damage stays can change wholly with a shift of a few tenths of an Å, as a real surface's vibrations would bring. The surface is undamaged, where one under a plasma is soon disordered. The electrons stay in their ground state, so an ion's neutralisation energy and any heating of the electrons are left out. Along the part of its path that lies no more than 1 Å outside the slab, Lindhard and Scharff's formula puts the projectile's loss to them at 2.0 eV (3% of its energy), which is only a rough guide for so slow an atom. The usual cells' sizes and frictions were tested with the learned potential NEP89 and a ZBL repulsion, on 780 impacts of Ar at 25 to 75 eV on 13 surfaces, against cells of about 800 to 1,500 atoms, which for the amorphous ones were wider but no deeper. The projectile's fate was the same in 97%, and the energy that it kept differed by a mean 0.4% of the impact's. Where either cell lost an atom off its top, both lost as many in about 70%. The counts of broken bonds differed by 28% of their mean. This sort of impact hasn't been checked against measurements.", "depths": "Depths count down from the host's top, which is the highest atom of its own elements in the slab at rest, outside any loose molecule, and are negative above that. Bonds are judged by distance.", "first_atoms_near_the_line_of_flight_in_r²SCAN": [{"atom": "N", "depth_Å": 0.0, "off_the_line_by_Å": 0.1, "bonded_to": "5 Ti", "its_shortest_bond_Å": 2.12, "Bader_charge_e": -1.77}, {"atom": "Ti", "depth_Å": 2.18, "off_the_line_by_Å": 0.1, "bonded_to": "6 N", "its_shortest_bond_Å": 2.11, "Bader_charge_e": 1.76}, {"atom": "N", "depth_Å": 4.28, "off_the_line_by_Å": 0.1, "bonded_to": "6 Ti", "its_shortest_bond_Å": 2.1, "Bader_charge_e": -1.83}, {"atom": "Ti", "depth_Å": 6.38, "off_the_line_by_Å": 0.1, "bonded_to": "6 N", "its_shortest_bond_Å": 2.07, "Bader_charge_e": 1.81}], "outcome_in_r²SCAN": "The Ar is reflected, and keeps 3.24 eV (4.3% of its energy). Nothing else leaves within 684 fs. Once relaxed, atoms of the slab that have moved by over 1 Å: 2 Ti and 1 N (the deepest began 4.3 Å beneath the host's top), of which 2 took a like atom's place. The furthest move is 2.98 Å. Bonds between its remaining atoms that are broken: 10 Ti–N. New ones: 7 Ti–N and 1 N–N (1.45 to 2.17 Å).", "the_trajectory_in_r²SCAN": {"fs": 684, "steps": 323, "the_projectile's_greatest_depth_Å": 1.39, "its_closest_approaches_Å": {"N": 1.14, "Ti": 2.02}, "what_came_clear": [{"what": "Ar", "through": "the top", "clear_after_fs": 346, "kinetic_energy_far_away_eV": 3.24, "degrees_from_the_normal": 8, "turned_by_degrees": 172, "cost_of_the_rest_of_its_way_when_taken_out_eV": 0.01}], "greatest_kinetic_energy_of_one_of_the_slab's_atoms_eV": {"Ti": {"in_the_trajectory": 29.05, "from_a_head-on_collision_of_two_free_atoms": 74.39}, "N": {"in_the_trajectory": 26.88, "from_a_head-on_collision_of_two_free_atoms": 57.66}}, "where_the_energy_is_at_the_end_eV": {"the_motion_of_all_that_left": 3.24, "the_motion_of_all_that_stayed": 11.93, "potential_energy": 14.08, "taken_up_by_friction": 45.1, "lost_by_the_total's_error": 0.65}, "some_steps": {"columns": ["fs", "the projectile's depth, Å", "its kinetic energy, eV", "its nearest atom, Å", "the slab's kinetic energy, eV", "the potential energy, eV"], "rows": [[0.7, -3.57, 75.02, "N 3.57", 0.0, -0.03], [4.1, -2.92, 74.88, "N 2.92", 0.0, 0.09], [7.5, -2.27, 73.67, "N 2.28", 0.01, 1.27], [11.0, -1.62, 66.97, "N 1.67", 0.4, 7.57], [14.8, -0.98, 50.17, "N 1.20", 4.36, 20.41], [16.5, -0.74, 34.82, "N 1.14", 14.5, 25.73], [20.2, -0.35, 16.4, "N 1.42", 23.59, 34.78], [30.4, 0.25, 4.18, "N 1.61", 40.93, 29.94], [143.9, 1.09, 0.6, "Ti 2.29", 20.22, 43.41], [220.6, -0.54, 1.48, "Ti 2.56", 18.88, 36.88], [281.0, -2.34, 2.57, "Ti 3.02", 16.21, 33.74], [345.7, -4.79, 3.25, "Ti 4.72", 18.98, 26.02], [387.0, null, null, null, 16.65, 25.45], [678.0, null, null, null, 12.16, 14.1]]}}, "the_hardest_collision": {"about": "The step with the greatest force on the projectile, before anything had left. Its potential energy counts from the slab at rest and the projectile far away, and is a single point in each method on r²SCAN's structures. ", "fs": 16.5, "depth_Å": -0.74, "nearest_atom": "N", "distance_Å": 1.14, "r²SCAN_force_eV_per_Å": 70.3, "the_projectile's_kinetic_energy_eV": 34.82, "potential_energy_eV": {"r²SCAN": 25.73, "r²SCAN+rVV10": 25.51, "PBEsol": 24.47, "RPBE": 26.35}, "the_methods'_spread": "1.88 eV, which is 3% of the impact's energy"}, "afterwards": {"about": "The slab was relaxed in r²SCAN to forces of 0.04 eV/Å, which can leave a few tenths of an eV of strain. The lasting energy is that of this slab, and of each atom or group that was taken out, relaxed and at rest, over the untouched slab's and the free projectile's. The other methods' are single points on r²SCAN's structures. One k-point couples the damage to its periodic images, so each method's value includes +0.15 eV, by which a shifted 2×2 mesh changes r²SCAN's on the same structures.", "lasting_energy_eV (negative is downhill)": {"r²SCAN": 3.78, "r²SCAN+rVV10": 3.83, "PBEsol": 3.41, "RPBE": 3.34}, "methods_on_its_sign": "they agree", "starting_places_with_no_like_atom_within_1_Å": "1 N", "the_furthest_moves_of_over_1_Å": ["Ti from -0.09 -0.03 -2.18 to 2.03 -0.03 -4.26", "Ti from 2.02 -0.03 -4.26 to -0.10 -0.05 -2.22", "N from -0.09 -0.03 0.00 to -1.48 -1.44 1.04"]}, "starting_structure": {"about": "36 atoms at and beneath the first contact, relaxed in r²SCAN. All places are in Cartesian Å, with x and y from the aim, and z from the host's top. The line of flight crosses x = y = 0 at z = -0.02.", "cell": [[12.673, 4.224, 0.0], [-4.224, 12.673, 0.0], [0.0, 0.0, 22.5]], "atoms": ["N -0.09 -0.03 0.00", "N 2.02 2.08 0.00", "N 2.02 -2.15 0.00", "N -2.20 2.08 0.00", "N -2.20 -2.15 0.00", "N 4.13 -0.03 0.00", "N -0.09 4.19 0.00", "N -0.09 -4.26 0.00", "N -4.32 -0.03 0.00", "Ti 2.02 -0.03 -0.18", "Ti -0.09 2.08 -0.18", "Ti -0.09 -2.15 -0.18", "Ti -2.20 -0.03 -0.18", "Ti 4.13 2.08 -0.18", "Ti 2.02 4.19 -0.18", "Ti 4.13 -2.15 -0.18", "Ti 2.02 -4.26 -0.18", "Ti -2.20 4.19 -0.18", "N 2.02 -0.03 -2.16", "N -0.09 2.08 -2.16", "N -0.09 -2.15 -2.16", "N -2.20 -0.03 -2.16", "Ti -0.09 -0.03 -2.18", "Ti 2.02 2.08 -2.18", "Ti 2.02 -2.15 -2.18", "Ti -2.20 2.08 -2.18", "Ti -2.20 -2.15 -2.18", "Ti 4.13 -0.03 -2.18", "Ti -0.09 4.19 -2.18", "Ti -0.09 -4.26 -2.18", "Ti -4.32 -0.03 -2.18", "Ti 2.02 -0.03 -4.26", "Ti -0.09 2.08 -4.26", "Ti -0.09 -2.15 -4.26", "Ti -2.20 -0.03 -4.26", "N -0.09 -0.03 -4.28"]}, "run_times": ["r²SCAN relaxation in VASP, 2 runs (200 atoms): 3,911 to 8,617 s each on 32 vCPUs (AMD EPYC).", "single points of a free atom or molecule in VASP, in several spin states (r²SCAN) (1 atoms): 32 s on 16 vCPUs (AMD EPYC).", "a leg of a r²SCAN trajectory in VASP, 12 runs (201 atoms): 2,352 to 12,643 s each on 32 vCPUs (AMD EPYC, Intel Xeon).", "single points in VASP (r²SCAN, r²SCAN+rVV10, PBEsol, RPBE), 3 runs (200 to 201 atoms): 2,329 to 3,329 s each on 32 vCPUs (AMD EPYC).", "single points of a free atom or molecule in VASP, in several spin states (r²SCAN, r²SCAN+rVV10, PBEsol, RPBE) (1 atoms): 54 s on 16 vCPUs (AMD EPYC).", "r²SCAN relaxation in VASP, after an impact (200 atoms): 3,107 s on 32 vCPUs (Intel Xeon).", "single point in VASP (r²SCAN), 2 runs (200 atoms): 2,758 to 5,166 s each on 32 vCPUs (AMD EPYC, Intel Xeon).", "r²SCAN single point in VASP, with Bader's charges by critic2 (200 atoms): 1,158 s on 32 vCPUs (AMD EPYC)."]}